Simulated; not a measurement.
{"title": "Selective deposition: the packing of a layer of tBuCOOH [pivalic acid] on amorphous HfO₂ with 6.7 OH per nm²", "series": [{"series": "Selective deposition: a layer of tBuCOOH [pivalic acid] on each surface", "what_changes": "the surface"}, {"series": "Selective deposition: a layer of each inhibitor on amorphous HfO₂ with 6.7 OH per nm²", "what_changes": "the inhibitor"}], "layer": "a layer of C₅H₉O₂ from tBuCOOH, held by O–Hf and C–Hf bonds, in place of some of the face's OH", "equation": "tBuCOOH + OH* → C₅H₉O₂* + H₂O", "notation": "A star marks what is bound to the surface.", "method": {"slab": "The slab was cut from a glass that the learned potential PET-MAD-S 1.6 quenched from the melt, and that r²SCAN+rVV10 relaxed to zero stress. Its lower part is held, and carries three split water molecules. That potential placed the water, and annealed the slab, and r²SCAN+rVV10 then chose among several forms. For this record DFT relaxed all but the 49 held atoms of the slab's 105 (Hf₂₈H₁₄O₆₃), in a periodic cell of 11.05 by 10.82 Å at 92° (1.19 nm²) that is 32.5 Å high.", "dft": "Plane-wave PAW DFT, with a cutoff of 540 eV (around which the plane waves fade out), the Γ point alone, Gaussian smearing of 0.01 eV and a dipole correction. Each gas is one molecule in a box, at the same cutoff. Structures were converged on r²SCAN+rVV10's own forces, nearly always to 0.04 eV/Å, and to 0.1 unless a doubt says otherwise, by our optimiser, in which a learned potential only chooses the next point. Each energy is then a single point with a search for lower electronic states, magnetic ones included. The values in HSE06-D3(BJ), optB88-vdW, rev-vdW-DF2 and ωB97M-V are such single points on r²SCAN+rVV10's structures, and not those methods' own minima or saddles.", "form": "Its form is the product of a first reaction on the clean face: condensation of its O–H with the face's O–H group. Our rule on r²SCAN+rVV10's rates picked it as the likeliest to last, of the forms that were calculated.", "search": "Molecules were added one at a time, from 405 starts in all, which the potential PET-MAD (PET-MAD-S 1.6, learned from r²SCAN without spin), with D3(BJ) added, relaxed and ranked. In that search each took the lowest site that was left, and the earlier ones kept theirs, though DFT may have preferred other sites at each coverage. The best were also annealed from 450 K with a second learned potential. At each listed coverage DFT took a few steps from the best few of each search, and relaxed the lowest. A lower packing may exist."}, "known_errors": ["This method's transition states missed our check against measurements: r²SCAN+rVV10 put 18 of 19, mostly of small molecules on silicon and metals, lower against the gas than experiments do, and was off by 0.38 eV on average (76% of their mean size, or 3.7 decades in a rate at 250 °C), and rev-vdW-DF2 by 0.30 eV (59%). A second check judged r²SCAN+rVV10's mean errors by pass marks that we fixed beforehand. Its measurements are mostly of small molecules, and its desorptions mostly of weakly bound ones, near 200 K. The 55 free-energy barriers to desorption from metals were 22% off, mostly too high, which passes, but is no better than guessing one value for all (rev-vdW-DF2 was 30% off, mostly too low, and misses). Without Au and Ag r²SCAN+rVV10's error is 32%, which would miss. The 31 on bare oxides and graphite were 18% off, which passes (rev-vdW-DF2 was 29% off, and misses). The 20 prefactors of desorption were 1.5 decades off, mostly too high, which only just passes, but is no better than guessing one value for all. The 16 free-energy barriers to a first reaction on metals were 26% off, mostly too low, which misses (rev-vdW-DF2 was 26% off, mostly too low, and misses). The 14 free-energy barriers to a layer's decomposition on metals were 51% off, mostly too high, which misses, and is no better than guessing one value for all (rev-vdW-DF2 was 50% off, and misses). The worst was four times too high, in a perfect layer that left its fragments no free site, and 3 more layers gave no value. The 10 chances that a precursor reacts at a collision were 4.2 decades off, too high in 8, which misses, and is no better than guessing one value for all (rev-vdW-DF2 was 4.0 decades off, too high in 8, and misses). About half of those references are our estimates from the dose that saturates a face, whereas the calculation is for its best site. The 12 chances that H₂ or CH₄ reacts at a collision with a metal were 1.6 decades off, too high in 12, which passes (rev-vdW-DF2 was 1.0 decades off, too high in 10, and passes). The 43 full layers' densities were 27% off, which misses. On metals the outcome was right for 42 of 43 molecules that react on heating, and 18 of 27 that leave whole, which misses. Another 5 of its slowest cases hadn't ended. No rate was checked for a precursor of Mo, Ru or Hf, on a native oxide, or for any precursor on a layer.", "Of 30 random early layers that were searched again, twice as hard and from another seed, 28 (nine on conductors) were compared in r²SCAN+rVV10, as the other two had since been given another form. The full layer's count changed in 10 (36%), by one molecule in seven and by two in three, so its density is rough. At the same coverage the mean energy of adding moved by 0.05 eV on average (4% of its mean size), either way. The first molecule's moved by over 0.1 eV in five, and by 0.69 eV (32%) at most.", "This is one patch of 1.2 nm² of one glass, whose sites differ from each other and from other patches'.", "Every molecule takes one form, that of the first on the clean face, and counts only if it lies about as close to the face as that. Later reactions, such as further bonds to the face or cross-links, are left out, as are the barriers to adding each molecule. The cell holds a whole number of molecules, so the density comes in steps of 0.84 per nm². A real layer has disorder and gaps that so small a cell can't show.", "Energies are electronic ones, extrapolated to no smearing, with no zero-point, thermal or entropy terms and no spin–orbit coupling. They hold for this slab and coverage, and the slab's size wasn't varied for this case.", "These are calculated steps on ideal slabs, and no forecast of whether or where a film grows, even where the methods agree. A rule that we built on such steps called 22 of 50 published cases of selective deposition rightly (44%), where always saying “no selectivity” gets 25."], "coverages": {"about": "An energy of adding is the equation's, for each molecule that was added since the row before, and is negative where that is favourable. Heights are those of each molecule's top atom above the clean face's four highest heavy atoms. The hidden share and the widest opening (a circle's diameter) are of the molecules' van der Waals spheres, seen from straight above. The spacing is the mean distance to the nearest molecule's foot. Charges are Bader's, for each molecule's largest fragment. All but the energies are r²SCAN+rVV10's.", "in_order": [{"molecules": 0, "per_nm2": 0.0, "protons_on_the_face": {"O–H": 8}, "dipole_e_Å": 0.45, "levels_from_the_vacuum_eV": {"highest_filled": -5.68, "lowest_empty": -1.4}}, {"molecules": 1, "per_nm2": 0.8, "energy_of_adding_eV": {"r²SCAN+rVV10": -0.73, "rev-vdW-DF2": -0.62, "optB88-vdW": -0.71, "HSE06-D3(BJ)": -0.7, "ωB97M-V": -0.74}, "bonds_to_the_face": {"C–Hf": {"for_each_molecule": 1.0, "mean_Å": 2.63}, "O–Hf": {"for_each_molecule": 2.0, "mean_Å": 2.26}}, "hydrogen_bonds": {"the face's O–H to its O": {"for_each_molecule": 1.0, "mean_Å": 1.92}}, "heights_Å": [5.3], "spacing_Å": 10.8, "hidden_share": 0.24, "widest_opening_Å": 8.8, "charge_e": -0.74, "protons_on_the_face": {"O–H": 7}, "dipole_e_Å": 0.77, "levels_from_the_vacuum_eV": {"highest_filled": -5.32, "lowest_empty": -0.95}}, {"molecules": 2, "per_nm2": 1.7, "bonds_to_the_face": {"C–Hf": {"for_each_molecule": 0.5, "mean_Å": 2.63}, "O–Hf": {"for_each_molecule": 2.0, "mean_Å": 2.23}}, "hydrogen_bonds": {"the face's O–H to its O": {"for_each_molecule": 1.0, "mean_Å": 1.91}}, "heights_Å": [3.4, 5.3], "spacing_Å": 5.6, "hidden_share": 0.48, "widest_opening_Å": 4.8, "charge_e": -0.74, "protons_on_the_face": {"O–H": 6}, "dipole_e_Å": 0.67, "levels_from_the_vacuum_eV": {"highest_filled": -5.46, "lowest_empty": -1.23}}, {"molecules": 3, "per_nm2": 2.5, "bonds_to_the_face": {"C–Hf": {"for_each_molecule": 0.7, "mean_Å": 2.62}, "O–Hf": {"for_each_molecule": 2.0, "mean_Å": 2.23}}, "hydrogen_bonds": {"the face's O–H to its O": {"for_each_molecule": 0.7, "mean_Å": 2.17}}, "heights_Å": [3.4, 3.4, 5.3], "spacing_Å": 4.3, "hidden_share": 0.7, "widest_opening_Å": 4.3, "charge_e": -0.75, "protons_on_the_face": {"O–H": 5}, "dipole_e_Å": 0.83, "levels_from_the_vacuum_eV": {"highest_filled": -5.27, "lowest_empty": -0.97}}, {"molecules": 4, "per_nm2": 3.3, "is": "the full layer", "bonds_to_the_face": {"C–Hf": {"for_each_molecule": 0.8, "mean_Å": 2.63}, "O–Hf": {"for_each_molecule": 2.2, "mean_Å": 2.28}}, "hydrogen_bonds": {"the face's O–H to its O": {"for_each_molecule": 0.5, "mean_Å": 2.09}}, "heights_Å": [3.3, 3.3, 3.5, 5.3], "spacing_Å": 3.8, "hidden_share": 0.91, "widest_opening_Å": 1.8, "charge_e": -0.75, "protons_on_the_face": {"O–H": 4}, "dipole_e_Å": 0.89, "levels_from_the_vacuum_eV": {"highest_filled": -5.19, "lowest_empty": -0.93}}, {"molecules": 5, "per_nm2": 4.2, "is": "one more than the full layer", "bonds_to_the_face": {"C–Hf": {"for_each_molecule": 0.2, "mean_Å": 2.74}, "O–Hf": {"for_each_molecule": 2.0, "mean_Å": 2.21}}, "hydrogen_bonds": {"the face's O–H to its O": {"for_each_molecule": 0.4, "mean_Å": 1.99}}, "heights_Å": [2.9, 3.1, 3.5, 4.0, 5.9], "spacing_Å": 3.2, "hidden_share": 0.98, "widest_opening_Å": 0.8, "charge_e": -0.74, "protons_on_the_face": {"O–H": 3}, "dipole_e_Å": 0.64, "levels_from_the_vacuum_eV": {"highest_filled": -5.56, "lowest_empty": -1.44}}]}, "full_layer": {"criterion": "By our own criterion the layer is full once further molecules would each gain over 1.0 eV less than the first, on average. That is, roughly and within bounds of our own, how much more weakly a molecule could bind and still be taken up and stay at 200 °C.", "molecules": 4, "per_nm2": 3.3, "count_by_each_method_among_the_listed_coverages": {"r²SCAN+rVV10": 4, "rev-vdW-DF2": 4, "optB88-vdW": 4, "HSE06-D3(BJ)": 4, "ωB97M-V": 4}}, "values": [{"quantity": "the energy of adding the first molecule", "eV": {"r²SCAN+rVV10": -0.73, "rev-vdW-DF2": -0.62, "optB88-vdW": -0.71, "HSE06-D3(BJ)": -0.7, "ωB97M-V": -0.74}, "agreement": "The slab's 5 methods with dispersion agree on the sign, and span 0.12 eV, or 16% of r²SCAN+rVV10's value."}, {"quantity": "the mean energy of adding a molecule, up to the full layer", "eV": {"r²SCAN+rVV10": -0.78, "rev-vdW-DF2": -0.65, "optB88-vdW": -0.84, "HSE06-D3(BJ)": -0.8, "ωB97M-V": -0.86}, "agreement": "The slab's 5 methods with dispersion agree on the sign, and span 0.21 eV, or 27% of r²SCAN+rVV10's value."}], "structure": {"about": "The full layer as r²SCAN+rVV10 relaxed it, in Å, without the hydrogens on carbon. The vacuum lies along +z.", "cell_in_the_plane": [[11.05, 0.0], [-0.3, 10.82]], "molecules": ["C 5.01 6.89 21.58; C 4.18 5.69 21.15; C 2.70 5.90 21.53; C 4.69 4.41 21.82; C 4.25 5.49 19.65; O 3.49 4.62 19.12; O 5.01 6.17 18.90", "C 2.34 11.50 20.15; C 1.86 10.67 18.96; C 0.50 11.21 18.46; C 1.69 9.20 19.36; C 2.79 10.79 17.76; O 2.77 9.89 16.88; O 3.49 11.84 17.65", "C 8.31 0.36 20.03; C 6.98 0.41 19.28; C 6.24 1.69 19.70; C 6.15 -0.83 19.57; C 7.26 0.48 17.79; O 8.37 0.88 17.35; O 6.37 0.11 16.93", "C 8.84 7.52 20.06; C 8.87 6.26 19.21; C 8.40 5.03 19.99; C 10.30 6.02 18.70; C 8.01 6.42 17.96; O 7.70 5.39 17.29; O 7.71 7.56 17.49"], "atoms_of_the_face_that_they_are_bonded_to": "Hf 4.11 5.16 17.06; Hf 2.25 10.06 14.74; Hf 7.50 6.64 15.41; Hf 7.93 0.25 15.22; Hf 4.78 1.83 15.91"}, "run_times": ["search for a layer's packing with the learned potential PET-MAD and D3(BJ), 6 runs (121 to 201 atoms): 316 to 645 s each on 32 vCPUs (AMD EPYC, Intel Xeon).", "r²SCAN+rVV10 relaxation, with the learned potential PET-MAD choosing the steps, 3 runs (105 to 147 atoms): 23 to 105 s each on 16 vCPUs (AMD EPYC).", "r²SCAN+rVV10 single point, with a search for lower electronic states, 8 runs (105 to 175 atoms): 104 to 399 s each on 16 vCPUs (AMD EPYC, Intel Xeon).", "anneals by molecular dynamics, and relaxations with a learned potential, and not DFT, 5 runs (119 to 175 atoms): 115 to 147 s each on one shared H100.", "r²SCAN+rVV10 start of a relaxation, with the learned potential PET-MAD choosing the steps, 25 runs (119 to 175 atoms): 39 to 220 s each on 16 vCPUs (AMD EPYC, Intel Xeon).", "r²SCAN+rVV10 relaxation of a molecule in the DFT code, with the learned potential PET-MAD choosing the steps, 2 runs (3 to 17 atoms): 25 to 28 s each on 8 vCPUs (AMD EPYC).", "r²SCAN+rVV10 single point of a molecule in the DFT code, with a search for lower electronic states, 2 runs (3 to 17 atoms): 16 to 29 s each on 8 vCPUs (AMD EPYC).", "search for a layer's weakest molecule with the learned potential PET-MAD and D3(BJ) (169 atoms): 183 s on 16 vCPUs (AMD EPYC).", "rev-vdW-DF2 single point, with a search for lower electronic states, 7 runs (105 to 175 atoms): 49 to 291 s each on 16 vCPUs (AMD EPYC, Intel Xeon).", "optB88-vdW single point, with a search for lower electronic states, 7 runs (105 to 175 atoms): 59 to 216 s each on 16 vCPUs (AMD EPYC, Intel Xeon).", "HSE06-D3(BJ) single point, with a search for lower electronic states (105 atoms): 21 s on one H200.", "ωB97M-V single point, with a search for lower electronic states (105 atoms): 47 s on one H200.", "HSE06-D3(BJ) single point, with a search for lower electronic states, 6 runs (119 to 175 atoms): 22 to 24 s each on one H100.", "ωB97M-V single point, with a search for lower electronic states, 6 runs (119 to 175 atoms): 47 to 63 s each on one H100.", "rev-vdW-DF2 single point of a molecule in the DFT code, with a search for lower electronic states, 2 runs (3 to 17 atoms): 13 to 24 s each on 8 vCPUs (AMD EPYC).", "optB88-vdW single point of a molecule in the DFT code, with a search for lower electronic states, 2 runs (3 to 17 atoms): 13 to 24 s each on 8 vCPUs (AMD EPYC).", "HSE06-D3(BJ) single point of a molecule in the DFT code, with a search for lower electronic states, 2 runs (3 to 17 atoms): 14 to 43 s each on 8 vCPUs (AMD EPYC).", "ωB97M-V single point of a molecule in the DFT code, with a search for lower electronic states, 2 runs (3 to 17 atoms): 35 to 82 s each on 8 vCPUs (AMD EPYC)."]}